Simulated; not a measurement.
{"formula": "Mn3Ta2O8", "space_group": "I4_1/a", "property": "effective masses", "method": {"name": "r²SCAN+U without spin–orbit coupling or phonons, as the bare bands' conductivity masses, averaged over each edge's carriers at 300 K", "program": "The DFT code and BoltzTraP2 26.3.1"}, "notes": ["A carrier's mass is the harmonic mean over directions.", "The distance to the next band is the least at one k-point, among the states within 0.1 eV of the edge.", "Spin–orbit coupling on its heavy atoms can change the masses markedly.", "The moments are held in their order, which a real crystal may have lost at 300 K. Another order, even of nearly the same energy, can halve or double a heavy mass.", "Values are capped at 50 mₑ. A heavier mass is only rough, and the interpolation's noise can make it far too light.", "These masses can depend strongly on the U, and with the same U two codes differed by a quarter in one of our tests. Real carriers in such a crystal may hop as small polarons, which are left out.", "Coordinates of k are in the reciprocal axes of the conventional cell.", "The remaining notes are on the crystal's structure and ground state.", "A real form can lie above another if it is made at high pressure or temperature. DFT can also misrank two forms, as r²SCAN puts rutile above anatase, and hcp Co above bcc.", "In our tests on oxides of divalent Mn or Ni, the gap in r²SCAN with a U was mostly too narrow, by up to 1.8 eV.", "r²SCAN+U can choose the wrong magnetic order, or give one to a crystal that really has none."], "caution": "Some of these results are doubtful; see the notes after them.", "values": {"electron_mass_mₑ": 17, "electron_masses_by_direction_mₑ": {"in the ab plane": "over 50", "along c": 5.8}, "electron_density_of_states_mass_mₑ": 13, "effective_density_of_conduction_states_at_300_K_per_cm3": 1.1e+21, "conduction_bottom_at": "Γ", "distance_to_the_next_conduction_band_of_its_spin_eV": 0.1, "hole_mass_mₑ": "over 50", "hole_masses_by_direction_mₑ": {"in the ab plane": "over 50", "along c": "over 50"}, "hole_density_of_states_mass_mₑ": 19, "effective_density_of_valence_states_at_300_K_per_cm3": 2.1e+21, "valence_top_at": "zone-boundary point k = (0.5, 0.5, 0.5)", "distance_to_the_next_valence_band_of_its_spin_eV": 0.16}, "structure": {"origin_choice": 2, "cell": {"a": 11.274, "c": 9.83}, "sites": [["Mn", "4a", 0, 0.25, 0.125], ["Mn", "4b", 0, 0.25, 0.625], ["Mn", "16f", 0.1156, 0.0443, 0.4065], ["Ta", "16f", 0.0762, 0.0549, 0.8705], ["O", "16f", 0.0374, 0.3968, 0.0194], ["O", "16f", 0.0504, 0.3785, 0.466], ["O", "16f", 0.062, 0.4472, 0.7534], ["O", "16f", 0.1777, 0.4609, 0.2454]], "relaxed_in": "r²SCAN+U (U = 1.7 eV on Mn)", "starting_structure": "a measured one from the Crystallography Open Database"}, "ground_state": {"method": "r²SCAN+U", "program": "dft", "energy_above_hull_meV_per_atom": 24, "magnetic_order": "antiferromagnetic"}, "notes_on_the_results": {"notes": ["Electrons, whose edge lies at Γ: 430 mₑ in the ab plane and 5.80 along c, with a harmonic mean of 16.9. Their density-of-states mass, with all bands and valleys, is 12.6 mₑ. At the edge's own wavevector, the next band of its spin lies 0.33 eV higher. Among the states within 0.1 eV of the edge, that vertical distance falls to about 0.10 eV.", "Holes, whose edge lies at the zone-boundary point k = (0.5, 0.5, 0.5): 290 mₑ in the ab plane and 51 along c, with a harmonic mean of 110. Their density-of-states mass, with all bands and valleys, is 18.9 mₑ. At the edge's own wavevector, the next band of its spin lies 0.20 eV lower. Among the states within 0.1 eV of the edge, that vertical distance falls to about 0.16 eV.", "The remaining notes are on the crystal's structure and ground state.", "Another structure of this formula, one built by analogy with a form of Zn₂MnTa₂O₈, in space group C2/c, lies 19 meV per atom below the crystal."], "on_the_method": {"known_error": "We have no test on magnets or on bands as narrow as its electrons' and holes', whose masses depend strongly on the functional and the U, and whose real carriers often hop as small polarons."}}, "run_times": {"this_property": ["r²SCAN+U single point with band energies, 7 runs (52 atoms, 4×4×4 k-mesh, spin-polarised): from 61 s (bands at 18 k-points) to 6.1 min (bands at 160 k-points) on 16 vCPUs (AMD EPYC), summing to 28 min.", "BoltzTraP2, band interpolation and Boltzmann transport (52 atoms, 24 bands, 132 irreducible k-points): 7 s on 4 vCPUs (AMD EPYC).", "Together these used 7.5 vCPU-hours."]}}